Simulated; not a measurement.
{"formula": "InGa2Sn", "space_group": "Cmcm", "property": "Mössbauer parameters", "of": {"nucleus": "119Sn"}, "method": {"name": "r²SCAN", "program": "dft", "known_error": "In our tests its isomer shifts missed 27 measured ones by 0.12 mm/s on average, and its splittings were typically a quarter off, and too large for tin(II)."}, "notes": ["The parameters are for atoms at rest. Velocities are for the γ ray of 23.87 keV. The splitting has the sign of eQVzz, for the excited level's tabulated quadrupole moment Q of −132 mb (Stone, IAEA, INDC(NDS)-0833, 2021).", "The isomer shift is against CaSnO₃ or SnO₂, from the density at the nucleus by a straight line that is fitted to the measured shifts of 27 sites. How well it ranks similar crystals hasn't been tested.", "Spin–orbit coupling is left out, which can move the gradients at and beside In and Sn. In our tests it moved some heavy elements' by next to nothing, and Bi's in Bi₂Se₃ by over half.", "The remaining notes are on the crystal's structure and ground state.", "r²SCAN puts grey tin, the reference for Sn, about 0.1 eV per atom too far below white tin, the metal (against the real difference in Mehl et al., arXiv:2010.07168). So a metal's formation energy can be about 0.1 eV too high for each Sn atom, as our fit to measured intermetallics also finds, with a wide scatter. That changes its energy above the hull only where elemental Sn is a competing phase."], "caution": "The crystal's structure or ground state is in some doubt; see the notes after the results.", "values": {"sites": {"Sn": {"isomer_shift_mm_per_s": 2.46, "quadrupole_splitting_mm_per_s": 0.23, "Vzz_1e21_V_per_m2": -2.55, "asymmetry": 0.64, "Vzz_axis": "along c"}}}, "structure": {"cell": {"a": 4.29, "b": 11.792, "c": 7.272}, "sites": [["In", "4c", 0, 0.0575, 0.25], ["Ga", "8f", 0, 0.3907, 0.046], ["Sn", "4c", 0, 0.7762, 0.25]], "relaxed_in": "r²SCAN", "starting_structure": "a calculated one from the Alexandria database"}, "ground_state": {"method": "r²SCAN", "program": "dft", "energy_above_hull_meV_per_atom": 113, "magnetic_order": "none"}, "notes_on_the_results": {"notes": ["At Sn, a coarser mesh of k-points changes the quadrupole splitting by 0.01 mm/s.", "By Löwdin's projections, Sn's valence shell holds 1.40 s and 2.37 p electrons, of which the p orbital along the axis of Vzz holds 0.81 electrons, and the two across it 0.78 each on average. These counts move charge from anions to cations, so they compare only between sites with like neighbours, and to about 0.03 electron. In our tests an imbalance of under 0.2 electron followed the gradient poorly. In a few test crystals an s electron was worth about +3.6 mm/s of shift, and a p electron −0.4.", "The remaining notes are on the crystal's structure and ground state.", "Started from a learned potential's guess instead, DFT relaxes the crystal into another form, with space group Cmcm and 23.07 Å³ per atom, which is 7 meV per atom lower, and which the energy above the hull doesn't count."]}, "run_times": {"this_property": ["r²SCAN single point with electric field gradients, 2 runs (8 atoms): 6 s (1,120 k-points) and 9 s (2,240 k-points) on 16 vCPUs (AMD EPYC).", "r²SCAN single point (8 atoms, 540 k-points): 43 s on 4 vCPUs (Intel Xeon).", "Together these used 6.9 vCPU-minutes."]}}